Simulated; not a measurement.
{"formula": "Ca5Zn4Sn", "space_group": "P4/mmm", "property": "electric field gradients and quadrupole couplings", "method": {"name": "r²SCAN", "program": "dft", "known_error": "In our tests on 74 crystals, 83 quadrupole couplings of various elements lay typically 10% from the measured ones, and within 25% four times in five, though small ones can be far off."}, "notes": ["The gradients are for atoms at rest. Vzz is the tensor's principal value of largest size. A coupling is the size of eQVzz/h, for the isotope's tabulated quadrupole moment Q (Stone, IAEA, INDC(NDS)-0833, 2021). A site's number counts its element's sites in the structure's order.", "Spin–orbit coupling is left out, which can move the gradients at and beside Sn. In our tests it moved some heavy elements' by next to nothing, and Bi's in Bi₂Se₃ by over half."], "caution": "Some of these results are doubtful; see the notes after them.", "structure": {"cell": {"a": 3.667, "c": 18.682}, "sites": [["Ca", "1a", 0, 0, 0], ["Ca", "2g", 0, 0, 0.1951], ["Ca", "2g", 0, 0, 0.3893], ["Zn", "2h", 0.5, 0.5, 0.0969], ["Zn", "2h", 0.5, 0.5, 0.2894], ["Sn", "1d", 0.5, 0.5, 0.5]], "relaxed_in": "r²SCAN", "starting_structure": "a calculated one from the Alexandria database"}, "values": {"sites": {"Ca1": {"Vzz_1e21_V_per_m2": null}, "Ca2": {"Vzz_1e21_V_per_m2": -0.14, "asymmetry": 0.0, "isotope": "43Ca", "quadrupole_coupling_size_MHz": 0.138, "highest_NQR_line_MHz": 0.029}, "Ca3": {"Vzz_1e21_V_per_m2": -0.49, "asymmetry": 0.0, "isotope": "43Ca", "quadrupole_coupling_size_MHz": 0.479, "highest_NQR_line_MHz": 0.103}, "Zn1": {"Vzz_1e21_V_per_m2": -0.79, "asymmetry": 0.0, "Vzz_axis": "along c", "isotope": "67Zn", "quadrupole_coupling_size_MHz": 2.34, "highest_NQR_line_MHz": 0.703}, "Zn2": {"Vzz_1e21_V_per_m2": 2.38, "asymmetry": 0.0, "Vzz_axis": "along c", "isotope": "67Zn", "quadrupole_coupling_size_MHz": 7.02, "highest_NQR_line_MHz": 2.11}, "Sn": {"Vzz_1e21_V_per_m2": -14.5, "asymmetry": 0.0}}}, "ground_state": {"method": "r²SCAN", "program": "dft", "energy_above_hull_meV_per_atom": 100, "magnetic_order": "none"}, "notes_on_the_results": {"notes": ["In 10²¹ V/m², Vzz comes out as +0.21 (asymmetry 0.00) at Ca1. That isn't given as a value, since it changes much with the k-points.", "At Ca2, Ca3 and Sn, a coarser mesh of k-points may change the gradient by up to a quarter, or by 0.04 × 10²¹ V/m² where it is small."]}, "run_times": {"this_property": ["r²SCAN single point with electric field gradients, 2 runs (10 atoms): 8 s (864 k-points) and 16 s (1,536 k-points) on 16 vCPUs (AMD EPYC)."]}}